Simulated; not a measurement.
{"formula": "Ba2Mn2S5", "space_group": "P4/mmm", "property": "magnetocrystalline anisotropy and orbital moments", "method": {"name": "r²SCAN with spin–orbit coupling, in the projected form, by second variation, summed by tetrahedra", "program": "dft", "known_error": "On 20 ferromagnetic metals in our tests, given their measured structures and orders, it had the measured easy direction for 16 and the anisotropy constant within a factor of two for 10, but another order can reverse its sign. r²SCAN has no unique form for spins that can tilt. On 60 random magnets with small cells, in the DFT code but with smearing, older PAW data and coarser k-meshes, the spin–orbit part in its multicollinear form, which we trust less, differed from the projected form's by a median of 21%, and had the other sign for 6. In the projected form, second variation came within 10% of self-consistent runs for 56 of the 58 of those that had both."}, "notes": ["These values belong to the calculated collinear order, which may well not be the real one, and another order would have others.", "The anisotropy is for 0 K, and includes the dipolar energy. We haven't tested the orbital moments against measurements.", "The remaining notes are on the crystal's structure and ground state.", "Without a U, r²SCAN can turn an insulating sulfide or selenide with moments into a metal, as r²SCAN did GaV₄S₈ in our tests, though most such metals had no gap in HSE06 either.", "r²SCAN can give a metal moments that are too large, or that the real one lacks, and can choose the wrong order."], "caution": "The crystal's structure or ground state is in some doubt; see the notes after the results.", "structure": {"cell": {"a": 4.759, "c": 9.57}, "sites": [["Ba", "1a", 0, 0, 0], ["Ba", "1b", 0, 0, 0.5], ["Mn", "2h", 0.5, 0.5, 0.2416], ["S", "1c", 0.5, 0.5, 0], ["S", "4i", 0, 0.5, 0.2769]], "relaxed_in": "r²SCAN", "starting_structure": "a calculated one from the Alexandria database"}, "values": {"anisotropy_constant_MJ_per_m3": 0.081, "anisotropy_energy_meV_per_magnetic_atom": 0.055, "easy_axis": "c", "direction_is_clear_of_the_k_point_error": true, "orbital_moments_μB": {"spins along c": {"Mn": 0.004}, "spins along a": {"Mn": 0.004}}}, "ground_state": {"method": "r²SCAN", "program": "dft", "energy_above_hull_meV_per_atom": 93, "magnetic_order": "antiferromagnetic", "kind_of_order_is_decided_in_this_method": false}, "notes_on_the_results": {"notes": ["In the calculated order, spins are parallel out to 4.76 Å, and opposed in all of the Mn–Mn pairs at 4.95 Å and in none at 6.64 Å. The real crystal's pattern can be another.", "Spin–orbit coupling is added to the collinear state by second variation. In r²SCAN the spin moments within atomic spheres are Mn ±3.73 μB.", "The easy axis is c. Spins at right angles to it, along a, cost 0.055 meV per magnetic atom more, so K = 0.081 MJ/m³, to within about 0.001 from the k-points and how they are summed.", "In meV per magnetic atom, the energy along a less that along c is made of +0.110 from spin–orbit coupling in second variation with smearing, −0.001 from removing the smearing and −0.054 from the dipolar fields between the atoms (without a sample's shape). Half the change in each element's spin–orbit energy is Ba −0.001, Mn +0.104, S +0.006. That splits what two elements cause together equally between them, and would add up to the first part if second order were exact.", "Orbital moments are means over a site's atoms, projected on orthogonalised (Löwdin) atomic orbitals, in second variation, and positive where parallel to the atom's spin.", "The dipolar part is summed over the spin density of the run without spin–orbit coupling. It leaves out each atom's field on itself, taking an atom to be all the points that lie nearest to it. With touching spheres as the atoms, it would be −0.048 meV per magnetic atom, in place of −0.054.", "In its projected form, r²SCAN sees the spin density only along the direction that is being tested, so a tilt of the spins away from that direction has no exchange field.", "The finest k-mesh has 784 points. The directions' energies are summed on it by tetrahedra, which have no smearing but converge more slowly with the k-mesh. The density, the spin and orbital moments and the elements' shares have a Gaussian smearing of 0.1 eV. The PAW data and the cutoff, of 528 eV, are the defaults of the DFT code.", "The remaining notes are on the crystal's structure and ground state.", "The magnetic order is undecided, since the lowest states are too close to rank with confidence."]}, "run_times": {"this_property": ["r²SCAN single point (18 atoms, 98 k-points, spin-polarised): 29 s on 4 vCPUs (Intel Xeon).", "NumPy and SciPy, dipolar sum over the spin density: 15 s on 4 vCPUs (Intel Xeon).", "r²SCAN single point with force-theorem magnetic anisotropy, continued from the converged state, 2 runs (18 atoms, 98 k-points, spin-polarised): 1.9 min and 6.3 min (784-point k-mesh for the non-self-consistent bands) on 4 vCPUs (Intel Xeon).", "Together these used 36 vCPU-minutes."]}}